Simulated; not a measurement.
{"material": "amorphous Si₀.₉Hf₀.₁O₁.₄₅N₀.₃₆ on 4H-SiC", "family": "amorphous insulators on GaN and silicon carbide", "design": {"channel": "4H-SiC", "host": "Si", "guest": "Hf", "share": 0.1, "nitrogen": 0.2}, "what": "one cell of amorphous Si₀.₉Hf₀.₁O₁.₄₅N₀.₃₆", "formula": "Hf4N14O59Si36", "method": "Quenched from the melt with the learned potential PET-MAD, which also gave the vibrations, and relaxed with its cell in r²SCAN (our DFT code). The gap with vibrations is from one snapshot, so its difference from the gap at rest is noisy. A gap is at Γ. It passes over one filled level for every 20 anions, and up to as many empty ones that are spread over fewer than ten atoms. The optical permittivity is from r²SCAN in VASP.", "check_against_measurements": {"summary": "Barriers for holes were compared with 18 photoemission values from three groups, mostly of simple oxides on GaN. A change of insulator within one group's values was 0.63 eV off, against 1.03 eV for predicting no change, but among the metal oxides alone it was hardly better than predicting no change. Barriers for electrons failed the same check (1.6 eV off, no better than no change), and oxynitrides, the interface's own dipole and the other properties are unchecked.", "properties": {"barrier for holes": {"bar": "missed, with an error in a change of 0.63 eV, where 0.5 was allowed and predicting no change gives 1.03", "least_change_taken_as_resolved": "0.65 eV"}}, "failed": {"barrier for electrons": "an error in a change of 1.63 eV, against a bar of 0.50 and 1.60 for predicting no change"}}, "known_limit": "Against 12 measured cases on GaN and SiC, ten of this method's conduction edges were within about 0.8 eV, as often high as low. MgO's was about 3 eV too low, and that of an oxide of Al and Ti 1.5 eV too high. So a change in the barrier for electrons between insulators was no better than predicting none.", "caveats": ["By our own rule, a cell is partly crystallised if its cations' strongest Bragg peak is over half a perfect crystal's. Glassy ones have 0.15 to 0.4 of it, and some lie between.", "The hybrid's gaps of these glasses can miss those of real films by about 2 eV either way. Silica's is 9.9 eV against a measured 8.9 (Afanas'ev and Stesmans, 2000), and MgO's barriers on GaN are 2.3 eV for holes and 0.1 for electrons, against a measured 1.2 and 2.8 (Supardan and colleagues, 2019)."], "quench_ps": 14.1, "partly_crystallised": false, "density_g_cm3": 2.895, "optical_permittivity_zz": 2.495, "gap_ev": {"r2scan": 4.364, "hse06": 5.38, "dielectric_dependent_pbe0": 7.549, "dielectric_dependent_pbe0_with_vibrations": 7.582}, "cations": {"Hf": {"anions_around": 5.5, "median_bond_angstrom": 2.094}, "Si": {"anions_around": 3.972, "median_bond_angstrom": 1.638}}, "largest_force_left_ev_angstrom": 0.061, "structure_from_learned_potential": {"lattice_angstrom": [[11.776, 0.0, 0.0], [0.0, 11.776, 0.0], [0.0, 0.0, 11.776]], "sites_fractional": [["O", 0.1363, 0.5838, 0.5801], ["Hf", 0.3851, 0.2618, 0.5462], ["Si", 0.9413, 0.1474, 0.1051], ["O", 0.6806, 0.6319, 0.2635], ["O", 0.5232, 0.4364, 0.1986], ["O", 0.7453, 0.8123, 0.6329], ["Si", 0.2358, 0.0298, 0.487], ["Si", 0.663, 0.0198, 0.8204], ["O", 0.4262, 0.8695, 0.3697], ["Si", 0.4464, 0.4023, 0.8026], ["O", 0.023, 0.5782, 0.7691], ["O", 0.3328, 0.4756, 0.8406], ["Si", 0.6544, 0.8136, 0.9788], ["Si", 0.1186, 0.6447, 0.0696], ["Si", 0.6123, 0.8282, 0.6516], ["O", 0.0341, 0.5742, 0.9916], ["N", 0.8775, 0.7458, 0.2367], ["N", 0.7331, 0.9202, 0.9067], ["O", 0.8875, 0.0672, 0.4367], ["O", 0.5009, 0.1279, 0.5201], ["O", 0.0851, 0.6248, 0.2076], ["O", 0.1628, 0.9868, 0.7432], ["Si", 0.0187, 0.7463, 0.2221], ["N", 0.574, 0.9399, 0.7357], ["O", 0.5462, 0.5044, 0.7922], ["N", 0.9529, 0.4417, 0.588], ["N", 0.3139, 0.8879, 0.1682], ["O", 0.0727, 0.7821, 0.0927], ["Si", 0.3334, 0.5473, 0.96], ["Si", 0.8368, 0.7504, 0.5428], ["O", 0.6969, 0.4696, 0.4128], ["O", 0.6896, 0.8192, 0.1127], ["O", 0.3513, 0.8692, 0.7946], ["Si", 0.9906, 0.0967, 0.5248], ["Si", 0.5192, 0.1993, 0.9679], ["O", 0.8442, 0.5079, 0.8913], ["O", 0.4582, 0.0597, 0.2369], ["Si", 0.3983, 0.8293, 0.4978], ["Si", 0.8069, 0.8601, 0.1754], ["O", 0.3374, 0.4107, 0.4906], ["Hf", 0.3432, 0.8102, 0.0169], ["Si", 0.4853, 0.8625, 0.8167], ["Si", 0.9229, 0.3235, 0.5283], ["O", 0.7348, 0.3639, 0.2172], ["O", 0.9255, 0.6715, 0.6049], ["O", 0.4111, 0.1325, 0.0264], ["O", 0.427, 0.3298, 0.691], ["Si", 0.8087, 0.0879, 0.3238], ["O", 0.6645, 0.4454, 0.0202], ["O", 0.8686, 0.3253, 0.3995], ["Si", 0.251, 0.8939, 0.6969], ["Si", 0.8495, 0.1706, 0.7085], ["N", 0.5743, 0.2375, 0.0975], ["N", 0.513, 0.8504, 0.955], ["O", 0.257, 0.1535, 0.5389], ["Si", 0.9897, 0.261, 0.8993], ["Si", 0.6608, 0.6026, 0.398], ["O", 0.0591, 0.8631, 0.2896], ["Si", 0.8104, 0.6196, 0.2192], ["Si", 0.8637, 0.9639, 0.9566], ["N", 0.6686, 0.6672, 0.9286], ["Si", 0.0067, 0.5584, 0.6312], ["O", 0.3291, 0.709, 0.5157], ["O", 0.5388, 0.7348, 0.753], ["O", 0.9125, 0.8429, 0.4719], ["O", 0.0381, 0.3855, 0.8731], ["O", 0.1902, 0.7724, 0.6806], ["O", 0.8542, 0.0887, 0.0125], ["N", 0.3121, 0.9288, 0.5671], ["O", 0.8819, 0.1574, 0.2268], ["O", 0.8159, 0.596, 0.0864], ["Si", 0.7472, 0.5495, 0.9796], ["Si", 0.9831, 0.5111, 0.8789], ["N", 0.9618, 0.0829, 0.6697], ["O", 0.7909, 0.9607, 0.2636], ["O", 0.8753, 0.2408, 0.8245], ["O", 0.9677, 0.9596, 0.8657], ["O", 0.0735, 0.1567, 0.861], ["Si", 0.4448, 0.1769, 0.1586], ["O", 0.2697, 0.0193, 0.3525], ["Si", 0.042, 0.8727, 0.4343], ["Hf", 0.4469, 0.4654, 0.3845], ["O", 0.5296, 0.6057, 0.4312], ["Si", 0.5527, 0.6273, 0.8517], ["N", 0.2496, 0.6515, 0.0156], ["Si", 0.6269, 0.3679, 0.1325], ["O", 0.4413, 0.637, 0.9359], ["O", 0.97, 0.2637, 0.0367], ["N", 0.3625, 0.2732, 0.2183], ["O", 0.8235, 0.2505, 0.6016], ["Si", 0.1968, 0.7023, 0.5606], ["O", 0.8907, 0.8872, 0.068], ["O", 0.3356, 0.5006, 0.2655], ["Si", 0.3723, 0.9594, 0.2792], ["O", 0.746, 0.6861, 0.464], ["O", 0.2157, 0.9055, 0.9725], ["O", 0.0592, 0.0764, 0.1187], ["N", 0.687, 0.1464, 0.3568], ["Si", 0.0439, 0.0446, 0.7834], ["O", 0.5888, 0.1105, 0.8899], ["N", 0.0919, 0.9971, 0.4874], ["Hf", 0.1508, 0.9394, 0.1192], ["O", 0.873, 0.5207, 0.2896], ["O", 0.1249, 0.7692, 0.4639], ["Si", 0.583, 0.1855, 0.4299], ["O", 0.5227, 0.3102, 0.427], ["O", 0.3512, 0.446, 0.0486], ["O", 0.0252, 0.2282, 0.5094], ["Si", 0.7946, 0.4131, 0.331], ["O", 0.7448, 0.0864, 0.736], ["O", 0.5267, 0.8148, 0.5489], ["Si", 0.3798, 0.4054, 0.1764], ["O", 0.4888, 0.312, 0.8958]]}, "structure_after_r2scan": {"lattice_angstrom": [[11.79, -0.003, 0.168], [-0.003, 11.71, -0.101], [0.168, -0.101, 11.905]], "sites_fractional": [["O", 0.1343, 0.5846, 0.5791], ["Hf", 0.3887, 0.2611, 0.5535], ["Si", 0.9411, 0.1469, 0.1017], ["O", 0.6765, 0.6434, 0.2668], ["O", 0.526, 0.43, 0.2082], ["O", 0.7425, 0.8113, 0.63], ["Si", 0.2378, 0.0312, 0.4869], ["Si", 0.6665, 0.0172, 0.8178], ["O", 0.4308, 0.8665, 0.3685], ["Si", 0.4475, 0.3955, 0.8106], ["O", 0.0186, 0.5815, 0.7684], ["O", 0.3327, 0.4648, 0.8552], ["Si", 0.6533, 0.8146, 0.9749], ["Si", 0.1137, 0.6448, 0.0687], ["Si", 0.6097, 0.828, 0.6508], ["O", 0.028, 0.5812, 0.9882], ["N", 0.8743, 0.75, 0.2306], ["N", 0.7341, 0.9186, 0.902], ["O", 0.8925, 0.067, 0.4293], ["O", 0.5035, 0.1235, 0.5266], ["O", 0.0763, 0.6248, 0.2043], ["O", 0.1642, 0.9905, 0.7403], ["Si", 0.0155, 0.7497, 0.2211], ["N", 0.5747, 0.9397, 0.7372], ["O", 0.5434, 0.5011, 0.7944], ["N", 0.9457, 0.4461, 0.5894], ["N", 0.3161, 0.8833, 0.172], ["O", 0.0755, 0.7857, 0.0949], ["Si", 0.335, 0.5431, 0.9697], ["Si", 0.8384, 0.7501, 0.5431], ["O", 0.6801, 0.4709, 0.402], ["O", 0.6868, 0.823, 0.1074], ["O", 0.3524, 0.8725, 0.7873], ["Si", 0.9912, 0.1011, 0.5187], ["Si", 0.5228, 0.1956, 0.9701], ["O", 0.8409, 0.5074, 0.8927], ["O", 0.4617, 0.0556, 0.2347], ["Si", 0.3997, 0.8287, 0.4959], ["Si", 0.8065, 0.861, 0.165], ["O", 0.3531, 0.4161, 0.5073], ["Hf", 0.348, 0.8032, 0.023], ["Si", 0.483, 0.8643, 0.8172], ["Si", 0.9167, 0.3281, 0.5269], ["O", 0.7367, 0.36, 0.2134], ["O", 0.9265, 0.677, 0.608], ["O", 0.415, 0.1265, 0.0273], ["O", 0.4277, 0.3199, 0.7013], ["Si", 0.8137, 0.0884, 0.3202], ["O", 0.661, 0.4444, 0.0234], ["O", 0.858, 0.3325, 0.4027], ["Si", 0.253, 0.896, 0.6939], ["Si", 0.8499, 0.1726, 0.7066], ["N", 0.5755, 0.234, 0.098], ["N", 0.5119, 0.851, 0.9527], ["O", 0.2578, 0.1569, 0.5383], ["Si", 0.987, 0.2634, 0.8965], ["Si", 0.6584, 0.6099, 0.3985], ["O", 0.0598, 0.8624, 0.2921], ["Si", 0.8052, 0.624, 0.2178], ["Si", 0.864, 0.9619, 0.9507], ["N", 0.6646, 0.6655, 0.928], ["Si", 0.0043, 0.5616, 0.6319], ["O", 0.3288, 0.7088, 0.5133], ["O", 0.5378, 0.7325, 0.7527], ["O", 0.9135, 0.8428, 0.472], ["O", 0.0353, 0.3889, 0.872], ["O", 0.1906, 0.7742, 0.6792], ["O", 0.8535, 0.0847, 0.0145], ["N", 0.3123, 0.9306, 0.564], ["O", 0.885, 0.1626, 0.2252], ["O", 0.8072, 0.5982, 0.0865], ["Si", 0.7418, 0.5496, 0.9806], ["Si", 0.9791, 0.5147, 0.8775], ["N", 0.9649, 0.0889, 0.6638], ["O", 0.7971, 0.9645, 0.2523], ["O", 0.8734, 0.2416, 0.8238], ["O", 0.9656, 0.9636, 0.8559], ["O", 0.0726, 0.161, 0.854], ["Si", 0.4458, 0.1721, 0.1583], ["O", 0.2755, 0.019, 0.3541], ["Si", 0.0441, 0.8735, 0.4351], ["Hf", 0.4589, 0.4654, 0.3934], ["O", 0.5284, 0.6159, 0.4375], ["Si", 0.5507, 0.6268, 0.851], ["N", 0.2472, 0.6469, 0.0207], ["Si", 0.6278, 0.3642, 0.1336], ["O", 0.4381, 0.6377, 0.9366], ["O", 0.9677, 0.2631, 0.0329], ["N", 0.3597, 0.2677, 0.2158], ["O", 0.8209, 0.2518, 0.6028], ["Si", 0.1961, 0.7033, 0.5595], ["O", 0.8902, 0.8789, 0.0546], ["O", 0.3411, 0.4938, 0.2841], ["Si", 0.3768, 0.9553, 0.2801], ["O", 0.7536, 0.6783, 0.4652], ["O", 0.225, 0.9, 0.9775], ["O", 0.0572, 0.0729, 0.1118], ["N", 0.6896, 0.141, 0.3583], ["Si", 0.0435, 0.0488, 0.7757], ["O", 0.5951, 0.1099, 0.8901], ["N", 0.0937, 0.0001, 0.485], ["Hf", 0.1571, 0.9414, 0.121], ["O", 0.8634, 0.5239, 0.2875], ["O", 0.1264, 0.7706, 0.4652], ["Si", 0.5851, 0.1781, 0.4334], ["O", 0.521, 0.3011, 0.4265], ["O", 0.362, 0.4532, 0.0639], ["O", 0.02, 0.2343, 0.5009], ["Si", 0.7874, 0.4137, 0.3274], ["O", 0.7487, 0.0834, 0.7332], ["O", 0.5249, 0.8172, 0.551], ["Si", 0.3826, 0.4025, 0.1875], ["O", 0.493, 0.309, 0.9018]]}, "run_times": ["r²SCAN and HSE06 on the channel's crystal in our DFT code (8 atoms): 8 s on 16 vCPUs (Intel Xeon).", "melt, quench and vibrations of the glass with PET-MAD, 6 runs (113 atoms): 2,670 to 3,103 s each on 4 vCPUs (AMD EPYC).", "r²SCAN relaxation of the glass in our DFT code, 6 runs (113 atoms): 217 to 506 s each on 16 vCPUs (Intel Xeon).", "levels of the glass in our DFT code, once with HSE06 and twice with dielectric-dependent PBE0, 6 runs (113 atoms): 261 to 676 s each on 16 vCPUs (Intel Xeon).", "melt and quench of the insulator on the channel with PET-MAD, 10 runs (289 atoms): 1,515 to 3,102 s each on 16 vCPUs (AMD EPYC).", "r²SCAN relaxation of the stack in our DFT code, 10 runs (385 atoms): 220 to 1,001 s each on 16 vCPUs (Intel Xeon)."]}